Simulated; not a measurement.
{"formula": "LiGaSi", "space_group": "F-43m", "property": "Seebeck coefficient against doping and temperature", "of": {"carriers": "holes"}, "method": {"name": "Boltzmann equation at a constant relaxation time, on HSE06's bands with spin–orbit coupling, as our own script fitted them to its levels and r²SCAN's", "program": "The DFT code and BoltzTraP2 26.3.1", "known_error": "In our tests on 16 doped crystals with gaps under 1 eV in r²SCAN, it missed 66 measured coefficients by 20 μV/K in the median, and nine in ten by under 70."}, "notes": ["BoltzTraP2 interpolated the bands from 347 k-points that symmetry leaves distinct, and misses further points near the edges by about 1 meV.", "The undoped values hang on the gap, and the coefficient above all on the assumption that electrons and holes have the same relaxation time. At 300 K they hold only for a perfect crystal, since a real one's defects can outnumber so few carriers. At 300 K the coefficient can be tens of μV/K off, since the sums count no state over 18 kT from the Fermi level.", "Each mass is that of one parabolic band with as many holes and the same conductivity or Seebeck coefficient. Those are of the holes alone, and count the undoped crystal's own among them.", "While one sign of carrier conducts, the coefficient depends on how the relaxation time changes with energy, and not on its length. The second set of values has scattering in proportion to the density of states, which in doped crystals missed measurements by more, nearly always falling short, and sometimes had the wrong sign.", "The highest power factor is sought among the dopings of 10¹⁷ to 10²¹ per cm³ that give the coefficient the carriers' own sign, and leave the Fermi level within 0.5 eV of the gap.", "Doping only moves the Fermi level in the static crystal's bands, which is crude at 10²¹ per cm³. Phonon drag and polarons are left out, and whether the crystal can be so doped or so heated isn't calculated.", "The remaining notes are on the crystal's structure and ground state.", "A real form can lie above another if it is made at high pressure or temperature. DFT can also misrank two forms, as r²SCAN puts rutile above anatase, and hcp Co above bcc."], "caution": "The crystal's structure or ground state is in some doubt; see the notes after the results.", "structure": {"cell": {"a": 5.828}, "sites": [["Li", "4a", 0, 0, 0], ["Ga", "4c", 0.25, 0.25, 0.25], ["Si", "4b", 0.5, 0.5, 0.5]], "relaxed_in": "r²SCAN", "starting_structure": "a calculated one from the Materials Project"}, "values": {"net_doping_per_cm3": [1e+18, 1e+19, 1e+20, 1e+21], "seebeck_coefficient_microvolt_per_K": {"300 K": [465, 274, 110, 25], "600 K": [495, 365, 179, 49], "900 K": [164, 353, 224, 72]}, "seebeck_coefficient_with_scattering_by_density_of_states_microvolt_per_K": {"300 K": [376, 198, 76, 14], "600 K": [447, 304, 135, 27], "900 K": [196, 315, 178, 42]}, "conductivity_over_relaxation_time_1e18_per_ohm_m_s": {"300 K": [0.14, 1.4, 14, 120], "600 K": [0.15, 1.3, 13, 120], "900 K": [0.73, 1.5, 13, 110]}, "undoped_seebeck_coefficient_microvolt_per_K": {"300 K": 178, "600 K": 128, "900 K": 104}, "undoped_seebeck_coefficient_with_scattering_by_density_of_states_microvolt_per_K": {"300 K": 356, "600 K": 179, "900 K": 150}, "undoped_conductivity_over_relaxation_time_1e18_per_ohm_m_s": {"300 K": 0.00011, "600 K": 0.065, "900 K": 0.7}, "undoped_carriers_of_each_sign_per_cm3": {"300 K": 470000000000000.0, "600 K": 2.9e+17, "900 K": 3.3e+18}, "fermi_level_below_the_valence_band_top_eV": {"300 K": [-0.06, 0.0, 0.1, 0.42], "600 K": [-0.19, -0.07, 0.08, 0.41], "900 K": [-0.24, -0.16, 0.04, 0.4]}, "conductivity_mass_in_electron_masses": {"300 K": [0.21, 0.21, 0.21, 0.24], "600 K": [0.21, 0.21, 0.21, 0.24], "900 K": [0.21, 0.21, 0.22, 0.25]}, "seebeck_mass_in_electron_masses": {"300 K": [0.8, 0.83, 0.87, 0.82], "600 K": [0.85, 0.85, 0.86, 0.82], "900 K": [0.85, 0.85, 0.85, 0.83]}, "highest_power_factor_over_relaxation_time_1e10_W_per_m_K2_s": {"300 K": 17, "600 K": 45, "900 K": 76}, "doping_at_that_power_factor_per_cm3": {"300 K": 8e+19, "600 K": 2e+20, "900 K": 3e+20}, "seebeck_coefficient_at_that_power_factor_microvolt_per_K": {"300 K": 127, "600 K": 140, "900 K": 146}, "gap_of_these_bands_eV": 0.54}, "ground_state": {"method": "r²SCAN", "program": "dft", "energy_above_hull_meV_per_atom": 44, "magnetic_order": "none"}, "notes_on_the_results": {"notes": ["The bands are r²SCAN's, corrected by a fit to HSE06's own levels at 58 k-points. Near the edges the fit misses a point that is left out of it by about 1 meV, on average.", "The bands have a gap of 0.54 eV, against a gap of 0.29 eV in r²SCAN with spin–orbit coupling.", "Within 0.3 eV of their top, the valence bands have maxima at Γ (one valley, shared by 2 bands) and at Γ (one valley, 0.09 eV lower).", "The undoped crystal's own electrons and holes change the coefficient by 10 μV/K or more up to 10¹⁸ per cm³ at 600 K and up to 10¹⁹ at 900 K, and the second set's often at heavier doping and lower temperature too. Those values hang on the gap, and on giving electrons and holes the same relaxation time.", "The remaining notes are on the crystal's structure and ground state.", "Another structure of this formula, one built by analogy with a form of LiGaGe, in space group P6_3mc, lies 37 meV per atom below the crystal.", "In r²SCAN, a gap as narrow as this crystal's is often half the real one, or less."]}, "run_times": {"this_property": ["r²SCAN+SOC single point with band energies, 6 runs (3 atoms, 7×7×7 k-mesh): from 7 s (bands at 4 k-points) to 15 s (bands at 126 k-points) on 4 vCPUs (Intel Xeon), summing to 64 s.", "Gaussian-process model of a hybrid's correction to the bands, 3 runs: 1 to 2 s each on 4 vCPUs (AMD EPYC), summing to 5 s.", "HSE06+SOC single point with band energies, 2 runs (3 atoms, 5×5×5 k-mesh, light settings): 22 s (bands at 20 k-points) and 25 s (bands at 28 k-points) on 16 vCPUs (Intel Xeon).", "BoltzTraP2, band interpolation and Boltzmann transport (3 atoms, 10 bands, 347 irreducible k-points): 26 s on 4 vCPUs (AMD EPYC).", "BoltzTraP2, band interpolation and search for valleys (3 atoms, 10 bands, 347 irreducible k-points): 31 s on 4 vCPUs (AMD EPYC).", "Together these used 21 vCPU-minutes."]}}